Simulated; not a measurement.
{"formula": "ZrTiPd6", "space_group": "P4/mmm", "property": "relaxed structure and formation energy", "method": {"name": "r²SCAN", "program": "dft", "known_error": "On alloys and other crystals with few anions or none in our tests, it missed measured formation enthalpies by 0.05 eV per atom and volumes by 1.5% on average. Its competing phases and elements may have used any of our builds. Put on one zero, their energies agreed within 0.13 meV per atom in nine of ten, but about one magnetic run in fifty ended in another state."}, "notes": ["A learned potential took the relaxation's first steps, and DFT finished it. No distortion of lower symmetry was looked for, except any that an order of spins or orbitals brings, so the crystal may be unstable against one.", "The hull is built from a list of measured and predicted phases of these elements, in the same method. Most of those were relaxed by a learned potential and then loosely by DFT, which in a few left the potential's cell as it was.", "In our tests the cohesive energies of 22 transition metals missed by 0.4 eV per atom on average, and a compound carries its elements' errors in proportion.", "The states at the Fermi level are averaged over about 0.1 eV.", "A label such as Pd1 counts that element's sites, in the structure's order.", "The formation energy is relative to ω-Zr (lower in r²SCAN than its usual form), ω-Ti (lower in r²SCAN than its usual form) and fcc Pd (ferromagnetic in r²SCAN, unlike the real metal; the moments lower that metal by about 10 meV per Pd atom).", "Our list of phases has no other structure of this formula, so none was compared."], "caution": "Some of these results are doubtful; see the notes after them.", "structure": {"cell": {"a": 3.949, "c": 7.887}, "sites": [["Zr", "1a", 0, 0, 0], ["Ti", "1b", 0, 0, 0.5], ["Pd", "1c", 0.5, 0.5, 0], ["Pd", "1d", 0.5, 0.5, 0.5], ["Pd", "4i", 0, 0.5, 0.2565]], "relaxed_in": "r²SCAN", "before_relaxation": {"source": "a calculated one from the Alexandria database", "space_group": "P4/mmm", "cell": {"a": 3.985, "c": 7.953}, "sites": [["Zr", "1a", 0, 0, 0], ["Ti", "1b", 0, 0, 0.5], ["Pd", "1c", 0.5, 0.5, 0], ["Pd", "1d", 0.5, 0.5, 0.5], ["Pd", "4i", 0, 0.5, 0.2568]]}}, "values": {"formation_energy_eV_per_atom": -0.735, "energy_above_hull_meV_per_atom": 17, "cohesive_energy_eV_per_atom": 5.11, "band_gap_eV": 0.0, "states_at_fermi_level_per_eV_per_atom": 0.23, "unenhanced_sommerfeld_coefficient_mJ_per_K2_per_mol_of_atoms": 0.53, "density_g_per_cm3": 10.5, "volume_Å3_per_atom": 15.37, "magnetic_order": "antiferromagnetic", "kind_of_order_is_decided_in_this_method": false, "net_moment_μB_per_formula_unit": 0.0, "dimensions_of_bonding": 3, "is_polar": false, "nearest_neighbours_Å": {"Pd–Pd": 2.75, "Ti–Pd": 2.75, "Zr–Pd": 2.79}, "neighbours": {"Zr": "12 Pd (4 at 2.79 and 8 at 2.83 Å) [cuboctahedron]", "Ti": "12 Pd (8 at 2.75 and 4 at 2.79 Å) [cuboctahedron]", "Pd1": "4 Zr at 2.79 Å and 8 Pd at 2.83 Å [cuboctahedron]", "Pd2": "8 Pd at 2.75 Å and 4 Ti at 2.79 Å [cuboctahedron]", "Pd3": "2 Ti at 2.75 Å, 8 Pd (2 at 2.75, 4 at 2.79 and 2 at 2.83 Å) and 2 Zr at 2.83 Å [cuboctahedron]"}, "shortest_distances_of_other_pairs_Å": {"Zr–Ti": 3.94, "Zr–Zr": 3.95, "Ti–Ti": 3.95}, "lowest_mixture_of_other_formulas": [{"formula": "TiPd3", "space_group": "P6_3/mmc", "share_of_atoms": 0.5, "formation_energy_eV_per_atom": -0.658, "structure_is_from": "the Materials Project"}, {"formula": "ZrPd3", "space_group": "P6_3/mmc", "share_of_atoms": 0.5, "formation_energy_eV_per_atom": -0.847, "structure_is_from": "the Materials Project"}], "energy_above_that_mixture_meV_per_atom": 17}, "notes_on_the_results": {"notes": ["The magnetic order is undecided, since the lowest states are too close to rank with confidence. DFT often gives a metal weak moments that the real one lacks, so this one's may not be real.", "It has no gap, as the valence and conduction bands overlap, by at least 0.54 eV."]}, "run_times": {"relaxation_and_ground_state": ["The learned potential PET-MAD, first guess at the structure, which DFT may not use (8 atoms): 12 s on 4 vCPUs (AMD EPYC).", "r²SCAN single point, 11 runs: from 6 s (8 atoms, 294 k-points, light settings) to 29 s (8 atoms, 800 k-points, spin-polarised) on 4 vCPUs (AMD EPYC), summing to 3.0 min.", "r²SCAN single point, 3 runs (16 atoms, spin-polarised): from 17 s (192 k-points, light settings) to 25 s (400 k-points) on 16 vCPUs (AMD EPYC), summing to 60 s.", "r²SCAN relaxation (8 atoms, 294 k-points, spin-polarised, 4 steps): 14 s on 16 vCPUs (AMD EPYC).", "r²SCAN single point with band energies, 4 runs (16 atoms, 400 k-points, spin-polarised): from 24 s (bands at 11 k-points) to 76 s (bands at 279 k-points) on 16 vCPUs (AMD EPYC), summing to 2.8 min.", "Together these used 77 vCPU-minutes."]}}